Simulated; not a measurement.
{"formula": "SrO2", "space_group": "I4/mmm", "property": "refractive index and optical absorption", "method": {"name": "r²SCAN by independent particles, moved to HSE06's gap, without excitons, local fields, phonons or spin–orbit coupling", "program": "dft", "known_error": "In our tests on 54 crystals with direct gaps over 1.2 eV, it missed the refractive index measured below the gap by 3% on average, while Abbe numbers were about a quarter too high, and absorption near the edge was often only half the measured."}, "notes": ["Local fields, which are strong in a molecule or a molecular ion, would lower the index most along its bonds, and can halve the birefringence.", "Coordinates of k are in the reciprocal axes of the conventional cell.", "The remaining notes are on the crystal's structure and ground state.", "A real form can lie above another if it is made at high pressure or temperature. DFT can also misrank two forms, as r²SCAN puts rutile above anatase, and hcp Co above bcc.", "The gap in r²SCAN is typically 20 to 30% too narrow, by our tests."], "structure": {"cell": {"a": 3.538, "c": 6.674}, "sites": [["Sr", "2a", 0, 0, 0], ["O", "4e", 0, 0, 0.3885]], "relaxed_in": "r²SCAN", "starting_structure": "a measured one from the Crystallography Open Database"}, "values": {"refractive_index_at_long_wavelengths": 1.75, "electronic_permittivity": 3.05, "refractive_index_at_589_nm": 1.77, "refractive_index_at_589_nm_by_polarisation": {"across c": 1.71, "along c": 1.88}, "birefringence_at_long_wavelengths": 0.162, "birefringence_at_589_nm": 0.169, "abbe_number": 56, "onset_of_direct_absorption_at_1_per_μm_eV": 5.28, "onset_above_band_gap_eV": 0.6, "onset_of_direct_absorption_at_10_per_μm_eV": 5.71, "direct_absorption_at_589_nm_per_μm": 0, "efficiency_of_an_ideal_solar_cell_0.5_μm_thick_by_direct_absorption_percent": 0.0}, "ground_state": {"method": "r²SCAN", "program": "dft", "energy_above_hull_meV_per_atom": 9, "magnetic_order": "none"}, "notes_on_the_results": {"notes": ["Every transition is moved up by 1.20 eV, which makes the least direct gap 4.68 eV, as in HSE06. That is also its band gap.", "The transition across r²SCAN's least direct gap, at the zone-boundary point k = (0, 0, 1), is forbidden or nearly so: its Kane energy 2|p|²/m is under 0.01 eV. No transition at that point up to 3.0 eV higher has a mean Kane energy of 1 eV.", "Direct absorption that is under 1 per μm, but can still matter in a thick piece, begins at the least direct gap of 4.68 eV.", "The polarisations' onsets lie close together: their spread, from where one reaches 1 per μm to where all do, is 0.06 eV.", "Up to 12 eV, the mean ε₂, smoothed, has peaks of 0.78 at 5.8 eV, 4.1 at 9.1 eV and 10 at 10.6 eV.", "The onsets share the error of HSE06's gap. In our tests on crystals other than halides to which it gave 4 to 6 eV, HSE06 missed 14 measured band gaps by 0.4 eV on average, nearly always too narrow, and 28 edges of absorption by as much, either way.", "The remaining notes are on the crystal's structure and ground state.", "The crystal lies 9 meV per atom above another structure of this formula, one from OQMD in space group C2/c."]}, "run_times": {"this_property": ["HSE06 single point with band energies (3 atoms, 128 k-points, bands at 1 k-point): 6 s on 16 vCPUs (Intel Xeon).", "r²SCAN single point with independent-particle optics, 2 runs (3 atoms, 432 k-points): 3 s (1 k-point for the optics, 11 empty bands) and 7 s (15 empty bands) on 4 vCPUs (AMD EPYC).", "Together these used 2.3 vCPU-minutes."]}}